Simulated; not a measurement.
{"layers_of": "PhEt", "formula": "C8H10", "series": "Only the coverage changes.", "abbreviations": {"PhEt": "ethylbenzene, C8H10"}, "face": "Mo(321)", "about": "Part of a network of reactions for the thermal atomic layer deposition of Mo on itself. The slab was cut from the crystal at rev-vdW-DF2's lattice (a = 3.149 Å), and is 8.2 Å thick, with its lowest 45% of atoms held. It has narrow (110) terraces, between close-packed steps. In rev-vdW-DF2's tests of this slab with Cl, CO and an adatom, a finer k-mesh than the energies' moved an energy of adsorption by up to 0.02 eV (0.9%), a wider cell (where the site was the same) by 0.010 eV (0.5%), and more held layers by 0.007 eV (0.4%), where the percentages are of those energies' mean size.", "method": "Plane-wave PAW DFT in our DFT code. rev-vdW-DF2 made the structures and vibrations, from starts that learned potentials proposed, and r²SCAN+rVV10, optB88-vdW and RPBE are single points on those structures. optB88-vdW is close kin to rev-vdW-DF2, so their agreement shows little. RPBE has no dispersion, so it binds large fragments too weakly, to the slab and to each other. A star marks what is adsorbed. Energies are electronic, with no zero-point energy unless they say so. PET-MAD ran with D3 dispersion. The slab is Mo66, with its lowest 30 atoms held, in a cell of 1.11 nm² by 30 Å, with a dipole correction. Its k-mesh is 2×2 shifted for structures and 3×3 for energies, which are extrapolated from a Gaussian smearing of 0.2 eV. Each energy had a search for lower electronic states. rev-vdW-DF2's also tested for a magnet, and the other methods have spin only where it found one. Each layer is the lowest that was found with every copy whole and touching the slab, and with no atom of the slab over about 1.8 Å from its site. It has to repeat with the cell, so an order that doesn't fit is missed. Copies may not come within bonding distance, of about 1.25 single bonds, except by metal, Si or B atoms, or as bare P. Nothing here tests a layer against breaking up, or against a compound of the film. The cell holds only a few copies, and some counts can't pack evenly in it. So where the binding jumps, and by how much, depends on the cell as well as on the ligand. ", "known_errors": ["Against 9 binding energies of H, O and small molecules on Ru, Rh and Ir, derived from measurements, the mean absolute error was 0.33 eV (29% of the mean size) in rev-vdW-DF2, 0.49 (43%) in r²SCAN+rVV10, 0.33 (29%) in optB88-vdW and 0.29 (25%) in RPBE. In rev-vdW-DF2, all of them were too strong. RPBE's error is mostly that of NH₃ and two alkanes, which it binds too weakly or not at all. In rev-vdW-DF2, 7 differences between them of over 0.2 eV (0.61 on average) were 25% off, and 100% had the right sign. So rev-vdW-DF2 missed our pass mark (0.2 eV and 25%, with differences under 50% off and 85% right in sign). Trends between faces are barely tested. No measured case had a halogen, a precursor or a large ligand, or was on Mo or a compound.", "Against the 7 densest layers seen in vacuum on Ru and Rh, the mean absolute error was 0.10 of a layer (17% of the mean size) in rev-vdW-DF2, 0.14 (23%) in r²SCAN+rVV10, 0.10 (17%) in optB88-vdW and 0.08 (14%) in RPBE. Ours end where one more molecule binds by under 30 kT, partly at assumed temperatures, and Cl's and Br's were 56% and 31% too dense in rev-vdW-DF2, though slow sticking may limit the measured ones. Against 2 measured falls of binding with coverage on Ru, the mean absolute error was 0.18 eV (41% of the mean size) in rev-vdW-DF2, 0.15 (34%) in r²SCAN+rVV10, 0.18 (40%) in optB88-vdW and 0.07 (16%) in RPBE. So rev-vdW-DF2 met our pass mark (20% in the layers, and 0.2 eV and 50% in the falls). No measured case was of a large ligand, or on Mo or a compound.", "For 42 random fragments and faces, a search twice as long from another seed differed by 0.010 eV a copy on average over 216 counts (4% of their mean change with coverage), and 0.24 at worst, where no atom of the slab had moved by over 0.8 Å. Where one had, it was 0.037 eV a copy on average over 69 counts (11% of their mean change with coverage), and 0.23 at worst.", "In 54 random cases with no spin in the narrower cells, VASP's r²SCAN+rVV10 gave the changes in a copy's mean energy with coverage within 0.011 eV of this program's on average (2.4% of their mean size), and 0.05 eV at worst."], "search": "At each count the learned potential PET-MAD began 80 to 96 relaxations, of ordered and random arrangements and of changes to the lowest. Another learned potential also ranked the lowest, with short anneals. DFT relaxed up to 5 of each count, and a lower one may exist.", "reaction": "PhEt(g) → PhEt*", "how_to_read": "A further copy's energy is the mean for those added since the row before. Structures have z from the clean slab's highest atom, and leave out H. Distances between copies leave out H.", "clean_face_in_rev-vdW-DF2": {"sides_Å": [[9.96, 0.0], [-1.99, 11.18]], "repeats_of_its_smallest_cell": 6, "work_function_eV": 4.45, "highest_atoms_Å": "Mo 5.02 -0.02 -2.32; Mo 5.02 9.29 -2.31; Mo 3.02 1.84 -2.32; Mo 7.01 7.43 -2.32; Mo -0.96 5.56 -2.31; Mo 1.03 3.70 -2.32; Mo 6.00 2.38 -1.45; Mo 7.99 0.52 -1.45; Mo 4.01 4.24 -1.45; Mo 7.99 9.83 -1.45; Mo 0.03 7.97 -1.45; Mo 2.02 6.10 -1.45; Mo 0.97 10.40 -0.74; Mo 2.96 8.54 -0.74; Mo 0.97 1.08 -0.74; Mo 4.95 6.67 -0.74; Mo 6.94 4.81 -0.74; Mo 8.93 2.95 -0.74; Mo 3.97 10.88 0.00; Mo 5.96 9.02 0.00; Mo 3.96 1.57 0.00; Mo 7.95 7.16 0.00; Mo -0.02 5.30 0.00; Mo 1.97 3.43 0.00"}, "layers": [{"copies": 1, "per_nm²": 0.9, "each_further_copy_eV": {"rev-vdW-DF2": -2.59, "r²SCAN+rVV10": -2.95, "optB88-vdW": -2.41, "RPBE": -0.91, "range": "2.04 eV, 92% of their mean size (0.54 eV without RPBE)", "signs": "agree"}, "in_rev-vdW-DF2": {"copies_by_their_bonds": {"C to 1 Mo (×2); C to 2 Mo (×4)": 1}, "bonds_to_the_slab_Å": {"C–Mo": "2.23 to 2.66"}, "mean_bader_charge_e": -1.07, "work_function_eV": 3.82, "largest_move_of_a_slab_atom_Å": 0.18, "structure_Å": "C 6.93 9.61 4.52; C 7.13 9.71 3.00; C 6.02 9.01 2.25; C 4.78 9.69 1.98; C 3.54 8.95 1.62; C 3.67 7.48 1.43; C 4.94 6.80 1.65; C 6.13 7.62 1.89"}}, {"copies": 2, "per_nm²": 1.8, "each_further_copy_eV": {"rev-vdW-DF2": -2.54, "r²SCAN+rVV10": -2.9, "optB88-vdW": -2.41, "RPBE": -0.49, "range": "2.41 eV, 116% of their mean size (0.49 eV without RPBE)", "signs": "agree"}, "mean_of_all_copies_eV": {"rev-vdW-DF2": -2.56, "r²SCAN+rVV10": -2.92, "optB88-vdW": -2.41, "RPBE": -0.7}, "in_rev-vdW-DF2": {"copies_by_their_bonds": {"C to 1 Mo (×3); C to 2 Mo (×3)": 1, "C to 1 Mo (×2); C to 2 Mo (×4)": 1}, "bonds_to_the_slab_Å": {"C–Mo": "2.18 to 2.67"}, "to_the_nearest_other_copy_Å": "3.80", "mean_bader_charge_e": -1.1, "work_function_eV": 3.34, "largest_move_of_a_slab_atom_Å": 0.16, "structure_Å": "C 11.73 4.98 3.20; C 10.45 4.16 3.02; C 9.40 4.77 2.11; C 9.01 6.17 2.19; C 7.59 6.56 2.22; C 6.61 5.58 1.84; C 6.98 4.24 1.54; C 8.40 3.89 1.50; C 3.68 1.52 4.06; C 4.48 1.65 2.76; C 4.69 0.33 2.04; C 3.48 -0.43 1.63; C 3.61 -1.89 1.40; C 4.87 -2.58 1.64; C 6.07 -1.76 1.86; C 5.93 -0.38 2.25"}}, {"copies": 3, "per_nm²": 2.7, "each_further_copy_eV": {"rev-vdW-DF2": -0.66, "r²SCAN+rVV10": -0.78, "optB88-vdW": -0.86, "RPBE": 0.74, "range": "1.60 eV, 211% of their mean size (0.20 eV without RPBE)", "signs": "differ, but only by RPBE's"}, "mean_of_all_copies_eV": {"rev-vdW-DF2": -1.93, "r²SCAN+rVV10": -2.21, "optB88-vdW": -1.89, "RPBE": -0.22}, "in_rev-vdW-DF2": {"copies_by_their_bonds": {"C to 1 Mo (×2); C to 2 Mo (×4)": 1, "C to 1 Mo (×4); C to 2 Mo (×2)": 1, "no bond to the slab": 1}, "bonds_to_the_slab_Å": {"C–Mo": "2.18 to 2.69"}, "to_the_nearest_other_copy_Å": "3.51 to 3.58", "mean_bader_charge_e": -0.77, "work_function_eV": 3.18, "largest_move_of_a_slab_atom_Å": 0.18, "structure_Å": "C 8.47 2.00 3.93; C 8.74 1.74 2.44; C 8.86 3.03 1.65; C 10.08 3.84 1.83; C 9.99 5.22 2.20; C 8.77 5.96 1.98; C 7.52 5.25 1.62; C 7.62 3.78 1.40; C 0.91 9.08 3.81; C 1.14 9.44 2.34; C 2.58 9.21 1.93; C 3.58 10.19 2.25; C 5.00 9.80 2.21; C 5.37 8.40 2.09; C 4.37 7.54 1.46; C 2.96 7.90 1.55; C 2.45 5.79 6.31; C 1.63 4.80 5.48; C 2.46 4.01 4.51; C 2.50 2.61 4.57; C 3.29 1.86 3.69; C 4.05 2.51 2.72; C 4.02 3.91 2.63; C 3.23 4.65 3.52"}}, {"copies": 4, "per_nm²": 3.6, "each_further_copy_eV": {"rev-vdW-DF2": 0.14, "r²SCAN+rVV10": -0.12, "optB88-vdW": 0.52, "RPBE": 3.73, "range": "3.85 eV, 341% of their mean size (0.64 eV without RPBE)", "signs": "differ"}, "mean_of_all_copies_eV": {"rev-vdW-DF2": -1.41, "r²SCAN+rVV10": -1.69, "optB88-vdW": -1.29, "RPBE": 0.77}, "in_rev-vdW-DF2": {"copies_by_their_bonds": {"C to 1 Mo (×3); C to 2 Mo (×2); C to 3 Mo; H to 1 Mo": 1, "C to 1 Mo (×2); C to 2 Mo": 1, "C to 1 Mo (×4); C to 2 Mo (×2); H to 1 Mo (×2)": 1, "C to 1 Mo (×2); C to 3 Mo (×2); H to 1 Mo (×2)": 1}, "bonds_to_the_slab_Å": {"C–Mo": "2.14 to 2.69", "H–Mo": "1.93 to 2.08"}, "to_the_nearest_other_copy_Å": "3.07 to 3.15", "mean_bader_charge_e": -1.08, "work_function_eV": 3.2, "largest_move_of_a_slab_atom_Å": 0.25, "structure_Å": "C 0.53 2.59 4.67; C 1.49 3.10 3.59; C 0.99 2.77 2.19; C -0.35 3.24 1.78; C -1.38 2.33 1.35; C -0.93 1.09 0.77; C 0.32 0.48 1.25; C 1.30 1.41 1.74; C 1.70 10.11 5.18; C 1.63 9.89 3.66; C 2.95 9.47 3.09; C 3.42 8.16 3.30; C 4.74 7.82 2.98; C 5.64 8.76 2.44; C 5.18 10.11 2.12; C 3.77 10.41 2.44; C -1.03 7.57 4.82; C -1.43 6.68 3.63; C -0.61 6.97 2.39; C 0.53 6.16 2.18; C 1.57 6.49 1.26; C 1.52 7.82 0.66; C 0.31 8.65 0.79; C -0.80 8.20 1.68; C 6.04 3.03 5.38; C 5.86 2.21 4.09; C 5.67 3.05 2.84; C 6.45 4.14 2.62; C 6.27 5.03 1.50; C 4.97 4.97 0.75; C 4.03 3.81 1.05; C 4.58 2.73 1.94"}}], "denser_layers": "With 5 copies PET-MAD's relaxations left no such layer: two copies came within bonding distance (27 starts); a copy rose out of contact with the slab (4 starts); a copy broke up (1 start). DFT didn't try that count. So the last row is where the search ended, and a real layer may saturate before or after it.", "whether_the_methods_agree_on_further_copies": {"margin_eV": 0.05, "on_each_member's_sign": {"agree": 2, "disagree": 2}, "on_each_pair's_order": {"agree": 5, "disagree": 0, "too_close_to_tell": 1}}, "run_times": ["a search for a fragment's layers with the learned potential PET-MAD (174 atoms): 3,238 s on 16 vCPUs (AMD EPYC).", "anneals by molecular dynamics, and relaxations with a learned potential, and not DFT, 4 runs (84 to 138 atoms): 101 to 146 s each on one shared H100.", "relaxations with a learned potential, and not DFT, 4 runs (84 to 138 atoms): 2 to 3 s each on one shared H100.", "rev-vdW-DF2 relaxation of a slab in our DFT code, 19 runs (66 to 138 atoms): 29 to 901 s each on 16 vCPUs (AMD EPYC).", "rev-vdW-DF2 single point on a slab in our DFT code, with a search for lower electronic states, 6 runs (66 to 138 atoms): 36 to 659 s each on 16 vCPUs (AMD EPYC).", "r²SCAN+rVV10 single point on a slab in our DFT code, with a search for lower electronic states, 5 runs (66 to 138 atoms): 148 to 339 s each on 16 vCPUs (AMD EPYC).", "optB88-vdW single point on a slab in our DFT code, with a search for lower electronic states, 5 runs (66 to 138 atoms): 78 to 121 s each on 16 vCPUs (AMD EPYC).", "RPBE single point on a slab in our DFT code, with a search for lower electronic states, 5 runs (66 to 138 atoms): 57 to 114 s each on 16 vCPUs (AMD EPYC)."]}